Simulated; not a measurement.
{"formula": "CoSb", "space_group": "P6_3/mmc", "property": "vacancy", "of": {"defect": "Sb vacancy", "ends_as": "Co on Sb's site beside a vacancy of Co", "charge": 0}, "method": {"name": "r²SCAN supercell, relaxed in a fixed cell", "program": "dft", "known_error": "In 25 pure metals the vacancy's energy was 0.3 eV from the measured one on average and up to 1.1 eV off; no alloy or metallic compound was checked, and of magnetic compounds only two oxides, whose O vacancies were 0.3 and 0.9 eV too high."}, "notes": ["It is in an antiferromagnetic supercell of 48 atoms that repeats every 9.3 Å.", "In the compound the chemical potential of Sb is at most its element's, and wherever it is lower, the vacancy costs less by as much.", "The values leave out spin–orbit coupling.", "The remaining notes are on the crystal's structure and ground state.", "r²SCAN puts the magnetic metals Cr, Fe and Co too low in energy beside many of their compounds, so one that has been made can seem unstable, most of all where that element is among its competing phases.", "r²SCAN can give a metal moments that are too large, or that the real one lacks, and can choose the wrong order."], "caution": "Some of these results are doubtful; see the notes after them.", "values": {"formation_energy_with_its_atom_put_in_its_element_eV": 2.5, "the_same_with_no_atom_moved_eV": 3.14, "element_as": "rhombohedral Sb (space group R-3m)", "change_of_net_moment_muB": 6.5}, "structure": {"cell": {"a": 3.871, "c": 5.158}, "sites": [["Co", "2a", 0, 0, 0], ["Sb", "2c", "1/3", "2/3", 0.25]], "relaxed_in": "r²SCAN", "starting_structure": "a measured one from the Crystallography Open Database"}, "ground_state": {"method": "r²SCAN", "program": "dft", "energy_above_hull_meV_per_atom": 68, "magnetic_order": "antiferromagnetic"}, "notes_on_the_results": {"notes": ["Those differ slightly, which adds to the error of any difference between the runs, and can by itself fail a check.", "Relaxing moves the nearest atoms: 6 Co by between 2.46 Å inwards and 0.02 Å outwards. One Co atom moves into the empty site and leaves its own, so the defect is an antisite beside a vacancy of Co. The distances that shorten by 0.4 Å or more, to under 3.6 Å, are 2 Co–Co from 4.65 to 2.49 Å, 2 Co–Co from 3.87 to 2.49 Å, 2 Co–Sb from 4.47 to 3.28 Å, 1 Co–Sb from 5.90 to 3.38 Å and 1 Co–Sb from 4.64 to 3.49 Å.", "A learned potential (PET-OMat) gave DFT its first guess. It also pushed the atoms around this vacancy to look for other minima, and the lowest that it reached in that way led DFT to the form that counts. Such a search can miss a still lower one. Also relaxed: the same site from its first guess, 0.51 eV higher (its largest move is Sb's 0.06 Å). That comparison is only on the relaxation's coarser k-points.", "The remaining notes are on the crystal's structure and ground state.", "In its magnetic order, a distortion strains the crystal by up to 0.3%, which is averaged out in the structure that is given."]}, "run_times": {"this_property": ["The learned potential PET-OMat, relaxations of a supercell with a vacancy (47 atoms, 1 defect position): 21 s on 16 vCPUs (Intel Xeon).", "r²SCAN relaxation in a fixed cell, with its SCF unconverged (47 atoms, 24 k-points, spin-polarised): 24 min on 16 vCPUs (AMD EPYC).", "r²SCAN relaxation in a fixed cell (47 atoms, 24 k-points, spin-polarised, 10 steps): 2.8 h on 32 vCPUs (AMD EPYC).", "r²SCAN relaxation in a fixed cell, 2 runs (24 k-points, spin-polarised): 2.1 min (48 atoms, 4 steps) and 3.3 min (47 atoms, 5 steps) on 16 vCPUs (AMD EPYC).", "r²SCAN single point, 3 runs (spin-polarised): from 84 s (8 atoms, 1,152 k-points) to 11 min (47 atoms, 192 k-points) on 16 vCPUs (AMD EPYC), summing to 14 min.", "r²SCAN single point (8 atoms, 144 k-points, spin-polarised): 15 s on 4 vCPUs (AMD EPYC).", "Together these used 102 vCPU-hours.", "Its runs, timed or not, include those on the perfect crystal, but not any shared ones behind its element's energy."]}}